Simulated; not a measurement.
{"material": "Pnma NiGe(001) on Pm-3m LuMg(100)", "family": "joints between two conductors", "design": {"substrate": "LuMg", "film": "NiGe", "fit": 1}, "method": "One abrupt interface between two stoichiometric slabs in vacuum, at 0 K, with the film strained to the substrate. Indices are on the axes of each space group's standard setting. Each crystal was relaxed beforehand in r²SCAN+rVV10 in VASP. The learned potential PET-MAD ranked its faces and endings, and with D3 chose the arrangement, and but for magnetic metals and some other magnets set the film's thinning and inner displacements and each slab's far face, which DFT holds as they are. r²SCAN+rVV10 in our DFT code (PAW, 480 eV, dipole correction) relaxed up to 6 Å on each side of the interface, and the same atoms of each slab alone, for up to three pairs of endings. The values are those of the pair with the highest work of separation less the cost of its two cuts, which is the potential's less what the bare slabs gain in DFT.", "check_against_measurements": {"summary": "The works were compared with published values for 30 pairs. The 6 pairs of solid elements, whose values rest on estimated surface energies, were 0.27 J/m² off (root mean square), but the 24 of a metal on a carbide, nitride or boride, mostly measured as liquid drops and then raised by 28% (the median by which the solid metals' calculated surface energies exceed their liquids' measured surface tensions), were 1.3 J/m² too high on average, and their differences hardly beat predicting none (1.15 against 1.26 J/m²). The work functions of 41 faces, nearly all of elements, were 0.31 eV off, and 0.11 eV too low on average. Works between other compounds, and the distance, are unchecked. About a fifth of the library was added after this comparison: most of its magnets, ordered alloys and semimetals, every crystal of over 24 atoms, and those with Pr, Nd or a noble gas.", "properties": {"work of separation": {"bar": "missed, with an error in a change of 1.18 J/m², against a bar of 0.45 and 1.44 for predicting no change", "least_change_taken_as_resolved": "1.45 J/m²"}, "contact potential": {"bar": "missed, with an error in a change of 0.41 eV, against a bar of 0.30 and 0.82 for predicting no change", "least_change_taken_as_resolved": "0.45 eV"}}}, "known_limit": "Where our DFT code holds a lanthanide's 4f shell in the core, it uses pslibrary's PAW files with an added f projector. That projector was set by agreement with VASP, so a repeat in VASP isn't wholly independent.", "warnings": ["The 4f electrons of Lu are held in the core, as for a trivalent atom, by pslibrary's PAW files with an added f projector that was set by agreement with VASP.", "Nothing tests how far the two crystals would react in time, or whether this interface could be grown. Other faces, endings or oxygen contents can give very different values."], "caution": "Some of these results are doubtful; see the notes after them.", "substrate": {"formula": "LuMg", "space_group": "Pm-3m", "lattice_lengths_A": [3.71, 3.71, 3.71], "face": "(100)", "cells_in_the_ending": 1, "outer_planes_before_relaxing": "Lu, Mg at 1.9 Å", "on_the_relaxed_bare_face": "each element's outermost atom lies at a depth of 0.0 Å for Lu and 1.8 Å for Mg", "bare_work_function_eV": 3.24}, "film": {"formula": "NiGe", "space_group": "Pnma", "lattice_lengths_A": [5.315, 3.426, 5.777], "face": "(001)", "cells_in_the_ending": 1, "outer_planes_before_relaxing": "Ge, Ni at 0.6 Å, Ni at 1.3 Å, Ge at 1.9 Å", "on_the_relaxed_bare_face": "each element's outermost atom lies at a depth of 0.0 Å for Ge and 0.6 Å for Ni", "note": "The lattice lengths are the unstrained crystal's, and the bare levels the strained film's.", "bare_work_function_eV": 4.55}, "fit": "3 cells of NiGe(001) on 4 of LuMg(100), with [100] along [011], in 55.0 Å² and 80 atoms; the film is strained by +2.1% and −1.3% in the plane and −0.3% along its normal", "values": {"work_of_separation_J_per_m2": 4.0, "shortest_distance_across_A": 2.67, "contact_potential_eV": 1.3}, "standard_errors": {}, "definitions": {"work_of_separation_J_per_m2": "The energy to part the interface into two relaxed slabs, with the film still strained.", "shortest_distance_across_A": "The shortest distance between an atom of the substrate and one of the film.", "contact_potential_eV": "The film's work function less the substrate's, on the bare faces that join."}, "search": ["the learned potential PET-MAD, with D3's dispersion, relaxed 32 placings of 2 pairs of endings, and has a work of separation of 4.03 J/m² for this one", "LuMg ends, before relaxing and in one cell of its face, in Lu, Mg at 1.9 Å", "NiGe ends, before relaxing and in one cell of its face, in Ge, Ni at 0.6 Å, Ni at 1.3 Å, Ge at 1.9 Å"], "other_endings": [], "bonding": "shortest distance across 2.67 Å (Ge–Lu, the film's atom first); contacts within 1.17 times their covalent radii and 0.7 Å of both atoms' shortest: Ge–Lu 25.4 per nm² at 2.67–3.24 Å, Ni–Lu 25.4 per nm² at 2.73–3.34 Å, Ge–Mg 1.8 per nm² at 2.78 Å", "structure": {"cell_A": [[3.71, 3.71, 0.0], [-7.419, 7.419, 0.0], [0.0, 0.0, 38.4]], "symbols": "Mg Lu Mg Lu Mg Lu Mg Lu Mg Lu Mg Lu Mg Lu Mg Lu Mg Lu Mg Lu Mg Lu Mg Lu Mg Lu Mg Lu Mg Lu Mg Lu Ge Ni Ni Ge Ge Ni Ni Ge Ge Ni Ni Ge Ge Ni Ni Ge Ge Ni Ni Ge Ge Ni Ni Ge Ge Ni Ni Ge Ge Ni Ni Ge Ge Ni Ni Ge Ge Ni Ni Ge Ge Ni Ni Ge Ge Ni Ni Ge", "substrate_atoms": 32, "positions_from_the_learned_potential_A": [[-1.85, 5.56, 6.84], [-3.71, 3.71, 8.74], [-1.85, 5.56, 10.59], [-3.71, 3.71, 12.4], [-1.85, 5.56, 14.26], [-3.7, 3.7, 16.11], [-1.79, 5.51, 17.95], [-3.92, 3.93, 20.02], [-1.85, 9.27, 6.84], [-3.71, 7.42, 8.74], [-1.85, 9.27, 10.59], [-3.71, 7.42, 12.4], [-5.56, 5.56, 14.26], [-3.73, 7.41, 15.99], [-1.89, 9.24, 17.73], [-3.76, 7.38, 19.38], [-5.56, 9.27, 6.84], [-7.42, 7.42, 8.74], [-5.56, 9.27, 10.59], [0.0, 0.0, 12.4], [1.85, 1.85, 14.26], [-0.01, 0.02, 16.11], [1.79, 1.93, 17.95], [-7.21, 7.22, 20.01], [1.86, 5.56, 6.84], [0.0, 3.71, 8.74], [1.86, 5.56, 10.59], [0.0, 3.71, 12.4], [-1.85, 1.85, 14.26], [0.01, 3.72, 16.09], [-1.82, 1.89, 18.01], [0.05, 3.78, 20.07], [-5.3, 5.83, 31.56], [-3.86, 9.74, 31.03], [-5.77, 7.84, 30.48], [-3.44, 7.69, 29.98], [-3.22, 10.39, 28.82], [-4.59, 6.55, 28.28], [-2.75, 8.39, 27.65], [-5.1, 8.51, 27.03], [-5.31, 5.83, 25.99], [-3.9, 9.6, 25.27], [-5.77, 7.79, 24.76], [-3.5, 7.63, 23.89], [-3.16, 10.45, 22.97], [-4.59, 6.53, 22.04], [-2.73, 8.41, 21.73], [-5.23, 8.92, 21.05], [-0.35, 0.88, 31.56], [1.08, 4.8, 31.03], [-0.82, 2.89, 30.48], [1.5, 2.75, 29.98], [1.73, 5.44, 28.82], [0.36, 1.6, 28.28], [2.2, 3.44, 27.65], [-0.15, 3.56, 27.03], [-0.32, 0.84, 26.0], [1.03, 4.74, 25.49], [-0.8, 2.92, 24.85], [1.47, 2.69, 24.14], [1.72, 5.43, 23.38], [0.19, 1.75, 22.37], [2.05, 3.61, 22.03], [-1.77, 1.94, 20.74], [-2.83, 3.36, 31.56], [-1.39, 7.27, 31.03], [-3.3, 5.37, 30.48], [-0.97, 5.22, 29.98], [-0.75, 7.92, 28.82], [-2.11, 4.07, 28.28], [-0.28, 5.91, 27.65], [-2.63, 6.04, 27.03], [-2.88, 3.39, 26.0], [-1.53, 7.23, 25.27], [-3.34, 5.36, 24.75], [-1.02, 5.18, 24.14], [-0.68, 7.97, 22.98], [-1.96, 3.91, 22.37], [-0.11, 5.77, 22.03], [-2.21, 5.91, 21.05]], "relaxed_positions_A": [[-1.85, 5.56, 6.84], [-3.71, 3.71, 8.74], [-1.85, 5.56, 10.59], [-3.71, 3.71, 12.4], [-1.85, 5.56, 14.26], [-3.71, 3.7, 16.12], [-1.81, 5.5, 17.98], [-3.94, 3.95, 20.1], [-1.85, 9.27, 6.84], [-3.71, 7.42, 8.74], [-1.85, 9.27, 10.59], [-3.71, 7.42, 12.4], [-5.56, 5.56, 14.26], [-3.74, 7.39, 16.02], [-1.92, 9.2, 17.75], [-3.8, 7.33, 19.47], [-5.56, 9.27, 6.84], [-7.42, 7.42, 8.74], [-5.56, 9.27, 10.59], [0.0, 0.0, 12.4], [1.85, 1.85, 14.26], [-0.01, 0.0, 16.12], [1.79, 1.91, 17.98], [-7.18, 7.19, 20.1], [1.86, 5.56, 6.84], [0.0, 3.71, 8.74], [1.86, 5.56, 10.59], [0.0, 3.71, 12.4], [-1.85, 1.85, 14.26], [0.02, 3.73, 16.09], [-1.8, 1.91, 18.05], [0.06, 3.77, 20.14], [-5.28, 5.85, 31.63], [-3.85, 9.76, 31.09], [-5.75, 7.85, 30.55], [-3.42, 7.71, 30.04], [-3.2, 10.41, 28.89], [-4.57, 6.56, 28.35], [-2.73, 8.4, 27.71], [-5.08, 8.53, 27.1], [-5.27, 5.86, 26.06], [-3.88, 9.59, 25.34], [-5.77, 7.82, 24.8], [-3.47, 7.66, 23.92], [-3.14, 10.45, 23.03], [-4.57, 6.56, 22.09], [-2.71, 8.42, 21.73], [-5.24, 8.94, 21.11], [-0.34, 0.9, 31.63], [1.1, 4.81, 31.09], [-0.8, 2.91, 30.55], [1.52, 2.76, 30.04], [1.75, 5.46, 28.89], [0.38, 1.62, 28.35], [2.21, 3.45, 27.71], [-0.13, 3.58, 27.1], [-0.3, 0.86, 26.07], [1.04, 4.75, 25.57], [-0.78, 2.93, 24.89], [1.52, 2.74, 24.2], [1.71, 5.42, 23.45], [0.2, 1.77, 22.47], [2.07, 3.62, 22.08], [-1.76, 1.95, 20.83], [-2.81, 3.37, 31.63], [-1.37, 7.28, 31.09], [-3.28, 5.38, 30.55], [-0.95, 5.23, 30.04], [-0.73, 7.93, 28.89], [-2.1, 4.09, 28.35], [-0.26, 5.93, 27.71], [-2.61, 6.05, 27.1], [-2.85, 3.41, 26.07], [-1.54, 7.26, 25.34], [-3.32, 5.36, 24.8], [-0.98, 5.23, 24.2], [-0.69, 7.99, 23.03], [-1.95, 3.91, 22.47], [-0.1, 5.78, 22.08], [-2.2, 5.89, 21.11]], "largest_force_eV_per_A": 0.02}, "notes_on_the_results": {"warnings": ["The joined cell has rearranged, moving an atom of Ge in NiGe by 2.3 Å, and another search could end elsewhere."]}, "run_times": ["structure search with the learned potential PET-MAD and D3 (80 atoms): 125 s on 16 vCPUs (Intel Xeon).", "r²SCAN+rVV10 relaxation of a slab in our DFT code, 2 runs (32 to 80 atoms): 43 to 434 s each on 16 vCPUs (AMD EPYC).", "r²SCAN+rVV10 single point of a slab in our DFT code, 2 runs (32 to 80 atoms): 33 to 478 s each on 16 vCPUs (AMD EPYC).", "r²SCAN+rVV10 relaxation of a slab in our DFT code (48 atoms): 61 s on 16 vCPUs (AMD EPYC).", "r²SCAN+rVV10 single point of a slab in our DFT code (48 atoms): 60 s on 16 vCPUs (AMD EPYC)."]}